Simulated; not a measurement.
{"formula": "LaCuOSe", "space_group": "P4/nmm", "property": "point defect", "of": {"defect": "N on O's site"}, "method": {"name": "HSE06 supercell at one k-point, with the atoms held where r²SCAN left them after a search in PBEsol, and corrected for its size", "program": "VASP 6.6.1, with our DFT code for the band gap and the permittivities, and pydefect 0.10.1 for the correction", "known_error": "Only two deep acceptors' levels were checked, which were 0.06 and 0.13 eV deeper than measured."}, "notes": ["Charges from +1 to −1 were calculated, in a supercell of 64 atoms whose images lie 11.5 Å apart. There, at one mean-value k-point, away from Γ, VASP relaxed nine defect structures with PBEsol, and then, with r²SCAN, the best at each charge that the defect held. A relaxation stops, often at its first step in the second functional, once it is predicted to gain under 4 meV more in the first or 8 meV in the second, and that gain is counted. One that runs out of steps may have up to 50 meV left. The size correction (after Kumagai and Oba) uses a static permittivity of 17 to 21 by axis.", "Only the nearest neighbours are listed, so longer bonds may be left out.", "The remaining notes are on the crystal's structure and ground state.", "r²SCAN puts Cu's and Ag's filled d levels too high, so such a compound's gap is typically 0.6 to 1.1 eV too narrow, and can close."], "caution": "Some of these results are doubtful; see the notes after them.", "values": {"host_band_gap_eV": 2.71, "stable_charges": [0, -1], "transition_levels": [{"charges": "0/-1", "above_valence_band_eV": 0.04, "below_conduction_band_eV": 2.68, "kind": "shallow acceptor"}]}, "structure": {"origin_choice": 2, "cell": {"a": 4.057, "c": 8.815}, "sites": [["La", "2c", 0.25, 0.25, 0.3596], ["Cu", "2a", 0.75, 0.25, 0], ["O", "2b", 0.75, 0.25, 0.5], ["Se", "2c", 0.25, 0.25, 0.8331]], "relaxed_in": "r²SCAN", "starting_structure": "a measured one from the Crystallography Open Database"}, "ground_state": {"method": "r²SCAN", "program": "our DFT code", "energy_above_hull_meV_per_atom": 0, "magnetic_order": "none"}, "notes_on_the_results": {"notes": ["VASP then ran HSE06 on two of the defect's structures and on the perfect cell, with the atoms held. Those are the states that were stable in r²SCAN or might become so, and the hybrid hasn't tested any other charge. The valence-band top is the perfect cell's highest level, moved by r²SCAN's step from its k-point to the true top, and the gap of 2.7 eV is HSE06's by our DFT code.", "As the Fermi level rises through the gap, the defect's charge goes from 0 to −1. (0/−1) is shallow: no deeper state of its hole was found, and a hydrogen-like model with a calculated band mass of 1 free-electron masses binds it by roughly 0.036 eV. No positive state was found to be stable in the gap.", "Counting from the valence-band top, the study from r²SCAN's energies, in the same gap, has (0/−1) shallow, about 0.036 eV from the valence-band top by a hydrogen-like model.", "At a charge of −1, it has 4 La at 2.32 Å and 4 O at 2.91 Å, where O had 4 La at 2.38 Å and 4 O at 2.87 Å.", "In HSE06 some of the charge is in a band at a charge of 0, so that state is left out.", "Much of the conduction-band bottom lies on La, whose 4f levels r²SCAN misplaces, so the defect's levels are less sure than usual.", "These further numbers aren't settled. A state at a charge of 0 isn't counted, since some of the charge is in a band. If it is counted, then by HSE06's own states, at 0 and −1, (0/−1) lies 0.12 eV above the valence-band top. The energy of so spread a hole depends on the cell. At its one k-point, the perfect crystal's highest filled level lies 0.11 eV below the valence-band top, and the hole gains up to 0.11 eV by exchange with itself.", "A shallow level's depth isn't the hybrid's own, since the model takes its mass and permittivity from the study in r²SCAN. HSE06 often makes so wide a gap too narrow, by a few tenths of an eV or, in the widest, by over 2 eV, so levels may lie further from one edge or both than is given, and one just inside the true gap may be missed."]}, "run_times": {"this_property": ["Our DFT code, r²SCAN single point (8 atoms, 64 k-points): 8 s on 4 vCPUs (AMD EPYC).", "Our DFT code, HSE06 single point with band energies (8 atoms, 64 k-points, bands at 2 k-points): 39 s on 16 vCPUs (AMD EPYC).", "Our DFT code, r²SCAN single point with band energies (8 atoms, 128 k-points, bands at 4 k-points): 8 s on 4 vCPUs (AMD EPYC).", "Our DFT code, r²SCAN DFPT Γ-point phonons, permittivity and Born charges with their ground state (8 atoms, 100 k-points, further k-points of its own for the field's response): 32 s on 16 vCPUs (AMD EPYC).", "pydefect, finite-size charge corrections, 9 runs: 2 to 3 s each on 4 vCPUs, summing to 22 s.", "Its runs, timed or not, include those on the perfect crystal, and the semilocal search for the defect's structures."]}}